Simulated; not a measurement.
{"formula": "La3Rh4Sn2", "space_group": "C2/m", "property": "Mössbauer parameters", "of": {"nucleus": "119Sn"}, "method": {"name": "r²SCAN", "program": "dft", "known_error": "In our tests its isomer shifts missed 27 measured ones by 0.12 mm/s on average, and its splittings were typically a quarter off, and too large for tin(II)."}, "notes": ["The parameters are for atoms at rest. Velocities are for the γ ray of 23.87 keV. The splitting has the sign of eQVzz, for the excited level's tabulated quadrupole moment Q of −132 mb (Stone, IAEA, INDC(NDS)-0833, 2021).", "The isomer shift is against CaSnO₃ or SnO₂, from the density at the nucleus by a straight line that is fitted to the measured shifts of 27 sites. How well it ranks similar crystals hasn't been tested.", "Spin–orbit coupling is left out, which can move the gradients at and beside Sn. In our tests it moved some heavy elements' by next to nothing, and Bi's in Bi₂Se₃ by over half."], "structure": {"cell": {"a": 10.331, "b": 4.491, "c": 8.896, "beta": 95.62}, "sites": [["La", "2a", 0, 0, 0], ["La", "4i", 0.3754, 0, 0.6161], ["Rh", "4i", 0.0895, 0, 0.6331], ["Rh", "4i", 0.2784, 0, 0.9117], ["Sn", "4i", 0.3203, 0, 0.2151]], "relaxed_in": "r²SCAN", "starting_structure": "a calculated one from the Alexandria database"}, "values": {"sites": {"Sn": {"isomer_shift_mm_per_s": 1.66, "quadrupole_splitting_mm_per_s": -1.04, "Vzz_1e21_V_per_m2": 12.5, "asymmetry": 0.22, "Vzz_axis": "at 78° to its shortest bond (to Rh)"}}}, "ground_state": {"method": "r²SCAN", "program": "dft", "energy_above_hull_meV_per_atom": 53, "magnetic_order": "none"}, "notes_on_the_results": {"notes": ["By Löwdin's projections, Sn's valence shell holds 1.33 s and 2.85 p electrons, of which the p orbital along the axis of Vzz holds 0.92 electrons, and the two across it 0.96 each on average. These counts move charge from anions to cations, so they compare only between sites with like neighbours, and to about 0.03 electron. In our tests an imbalance of under 0.2 electron followed the gradient poorly. In a few test crystals an s electron was worth about +3.6 mm/s of shift, and a p electron −0.4."]}, "run_times": {"this_property": ["r²SCAN single point with electric field gradients, 2 runs (9 atoms): 26 s (980 k-points) and 45 s (1,944 k-points) on 16 vCPUs (AMD EPYC).", "r²SCAN single point (9 atoms, 450 k-points): 15 s on 16 vCPUs (AMD EPYC).", "Together these used 23 vCPU-minutes."]}}